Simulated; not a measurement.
{"subject": "A step of wet etching: the Si–Ge bond of SiH(GeH₃)(OH)–GeH₃, attacked in water by peracetic acid with HF, as an oxidant, with 3 further water molecules", "context": "The cluster is a free molecule that stands for one site of SiGe, with no lattice to hold it. The etchant is met in mixtures of HF, H₂O₂ and acetic acid. Clusters and etchants are crossed systematically, so this needn't be a workable etch, and one step's rate isn't a film's etch rate.", "cluster_smiles": "O[SiH:1]([GeH3])[GeH3:2]", "etchant_smiles": "[OH:3][O:4]C(C)=O.F", "numbered_atoms": "1 is the centre, 2 leaves it, and 3 or an atom like it attacks, and parts from 4. Protons on N, O, S and halogens are free to move, so the names are of the starting forms.", "total_charge": 0, "method": {"search": "A learned potential (OrbMol-v2), with a correction for the solvent that we fitted to DFT, searched at random for the complexes, intermediates and saddles, with protons passing directly or by way of the other molecules. It kept only paths on which the named etchant breaks the named bond, though a water may bind the centre too, and which leave the cluster's other bonds whole. So an attack by another of the molecules, on another bond or on a capping group may be faster. Most of that search ran on a quicker network that we taught to copy the potential, which then refined the lowest. All structures are closed shells, so no path by way of radicals, or of the solid's own electrons and holes, was searched.", "structures_and_vibrations": "B3LYP-D4 in PySCF, in a C-PCM continuum of water with SMD's radii (but at least 2 Å for metals), then converged the lowest candidates, followed each saddle downhill to both its ends by relaxations in short steps, and gave the vibrations, by differences of its forces. Its basis is def2-SVP on H to F, and def2-TZVP on heavier atoms without the main groups' f functions, with diffuse functions on N, chalcogens and halogens. Every structure, vibration and energy here is from DFT or beyond. ", "energies": "Final energies are single points by PySCF, in the def2-TZVPD basis with density fitting, in SMD's continuum of water at 25 °C, with SMD18's radii for Br and I and at least 2 Å for each metal. Elements past Kr have def2's scalar-relativistic core potentials, and there is no other relativity, no spin–orbit coupling and no counterpoise correction. The second continuum is C-PCM, with 1.2 times the van der Waals radii (1.32 Å for H, and at least 2.4 Å for metals) and no surface tensions. The values in a vacuum are on the same structures. There most ions with two or more negative charges don't bind their last electrons, which only the basis holds in. CCSD(T) is a composite estimate of its basis limit in a vacuum, with ωB97M-V's solvation energy added: Hartree–Fock in quadruple zeta, MP2's correlation extrapolated from triple and quadruple zeta (both by PySCF), and Psi4's DLPNO-CCSD(T) less its local MP2 in triple zeta, with its normal cut-offs, but for a tight one on pairs and looser ones on triples. The bases are jun-cc-pV(n+d)Z for H, B to F and Al to Cl, cc-pwCVnZ for the d block, and aug-cc-pwCVnZ less its highest diffuse shell for the heavier p block, with core potentials from Cu on. The d block's outer cores and the heavier p block's d shells are correlated, and other cores are frozen. On 14 small reactions of ours, the local approximation was 0.014 eV (0.6% of their mean size) from canonical CCSD(T) on average, and at most 0.04 eV (3%), and bound every complex a little too weakly.", "charges_and_bond_orders": "Charges, Wiberg's bond orders (both in intrinsic atomic orbitals) and frontier levels are ωB97M-V's in SMD. Atoms are numbered by their lines in that point's own structure, and angles are in degrees.", "free_energies": "A free energy adds to each method's energy the zero-point and thermal terms of a rigid rotor and harmonic oscillator, with Grimme's free-rotor entropy for soft modes, at 1 mol/L. Each state is the lowest arrangement that was found for it, with no symmetry number or entropy of conformers, so values are for one bond. Changes of conformer and of hydrogen bonds, the moves of protons away from an intermediate's centre or within the reactants' and products' complexes, and a metal's uptake of water are all taken to be fast.", "barriers_and_rates": "The barrier is the largest rise in free energy along the path, from the separate reactants, their complex, or any intermediate that is reached before that rise's top. B3LYP-D4, with estimated thermal terms, judges which minima off the path are so reached. But where such a minimum seemed deep enough to raise the barrier, and its way in lay within about 30 kJ/mol of that top, ωB97M-V at 25 °C settles it for all methods. Every method's barrier is along the path that is lowest by ωB97M-V, which needn't be its own lowest. Rates are Eyring's, with no tunnelling or recrossing. The continuum is that of pure water at 25 °C at every temperature, which is a rough stand-in for a hot or concentrated bath, and its own entropy is counted in the energy. Bringing molecules together costs a gas's entropy here, so a barrier from the separate reactants probably grows too fast with temperature, by roughly 15 kJ/mol in 100 K, and these rates give no reliable activation energy."}, "known_errors": "These calculations missed their check against measurements, in every method. On 31 measured rates of molecules in water, ωB97M-V's barriers are 13 kJ/mol (17%) off on average, which is over a hundredfold in rate. It orders 49 of 53 clearly different pairs of molecules' rates rightly, but its differences are about as far off as the measured ones are large. Against 19 etch rates of Si, Ge and their compounds, each taken as one site's barrier, it's 27 kJ/mol (30%) off, and orders only 16 of 21 clear pairs rightly, so it doesn't predict selectivities. Its 22 activation energies are 30 kJ/mol (51%) too low on average. No molecule tested an oxidation, fluoride's attack on Si, or any bond of Si or Ge but Si–O, and nothing tested HfO₂, ZrO₂, a low-k film or any III–V compound but AlN. For bonds of Ge, ωB97M-V rightly makes SiGe slower than Si in TMAH, but with a barrier 40 kJ/mol (46%) too high. That of Ge in H₂O₂ is 57 (83%) too high, which wrongly makes it slower than Si there, though it really etches far faster. In our oxidations by peroxides, ωB97M-V is on average 14 kJ/mol (about 12% of the barrier) above CCSD(T) at 100 highest saddles whose O–O is over 1.7 Å, by up to 49, but on average level with it at 292 shorter ones. So a barrier with a long O–O is probably too high, and its choice between two mechanisms with unlike O–O lengths is unreliable. The products' complex is the lowest oxidised form that was found, which may lie further steps beyond the last saddle. In our own tests, three new searches in place of the one, with an earlier and less thorough way of following them up, moved 102 barriers by 4 kJ/mol (6%) on average, 13 of them by over 10, and by at most 26. Converging and vibrating the structures again in a triple-zeta basis on every atom moved 21 smaller cases' barriers by 1.2 kJ/mol (1.4%) on average, and by at most 4. The forces leave out the grid's response. Adding it, on a finer grid, moved 34 structures' free energies by 0.3 kJ/mol on average (0.4% of a typical barrier), and by at most 3.", "separate_reactants": {"about": "The zero of every level is the cluster alone at 1 mol/L, and the etchant together with its waters at 1 mol/L, each in the continuum. That leaves out the coming together of C₂H₄O₃ and HF from a dilute bath, whose free energy is +7 kJ/mol by ωB97M-V at 1 mol/L, from three waters round each.", "cluster": {"centre": "Si2", "centre's_charge": 0.78, "centre's_neighbours": [{"atoms": "Si2–Ge4", "group": "GeH₃, which leaves", "length_ang": 2.397, "bond_order": 0.95, "charge": 0.18}, {"atoms": "Si2–O1", "group": "OH", "length_ang": 1.675, "bond_order": 0.74, "charge": -0.91, "hydrogen_bonds_accepted": 0, "angle_from_the_leaving_atom": 111}, {"atoms": "Si2–Ge3", "group": "GeH₃", "length_ang": 2.397, "bond_order": 0.95, "charge": 0.18, "angle_from_the_leaving_atom": 110}, {"atoms": "Si2–H6", "group": "H", "length_ang": 1.485, "bond_order": 0.93, "charge": -0.14, "angle_from_the_leaving_atom": 110}], "highest_filled_eV": -9.087, "lowest_empty_eV": 0.9}, "etchant_with_its_waters": {"molecules": "C₂H₄O₃ + HF + 3 H₂O", "highest_filled_eV": -11.069}}, "mechanism": "oxidation in several steps", "lowest_path_found": [{"point": "the reactants' complex", "molecules": "C₂H₄O₃ + Ge₂SiH₈O + HF + 3 H₂O", "free_energy_at_25_C_kJ_per_mol": {"ωB97M-V": 19.0, "PBE0-D3(BJ)": 14.0, "r²SCAN-D4": 15.8, "LC-ωPBE-D3(BJ)": 15.7, "ωB97M-V in C-PCM": 23.4}, "energy_without_thermal_terms_by_ωB97M-V_kJ_per_mol": -38.5, "centre": "Si2", "centre's_charge": 0.76, "centre's_neighbours": [{"atoms": "Si2–Ge4", "group": "GeH₃, which leaves", "length_ang": 2.398, "bond_order": 0.95, "charge": 0.18}, {"atoms": "Si2–O1", "group": "OH", "length_ang": 1.673, "bond_order": 0.74, "charge": -0.88, "hydrogen_bonds_accepted": 1, "angle_from_the_leaving_atom": 112}, {"atoms": "Si2–Ge3", "group": "GeH₃", "length_ang": 2.396, "bond_order": 0.96, "charge": 0.2, "angle_from_the_leaving_atom": 112}, {"atoms": "Si2–H15", "group": "H", "length_ang": 1.487, "bond_order": 0.92, "charge": -0.14, "angle_from_the_leaving_atom": 108}]}, {"point": "saddle 1", "what": "Between the two ends of its descents, Si2–O5 forms and H26 moves from O5 to F10.", "unstable_mode_per_cm": "122i", "that_mode_mostly_changes": ["Si2–O5", "O5–H26"], "free_energy_at_25_C_kJ_per_mol": {"ωB97M-V": 70.9, "PBE0-D3(BJ)": 69.6, "r²SCAN-D4": 60.6, "LC-ωPBE-D3(BJ)": 73.1, "ωB97M-V in C-PCM": 71.2}, "energy_without_thermal_terms_by_ωB97M-V_kJ_per_mol": 9.5, "centre": "Si2", "centre's_charge": 0.79, "centre's_neighbours": [{"atoms": "Si2–Ge4", "group": "GeH₃, which leaves", "length_ang": 2.401, "bond_order": 0.93, "charge": 0.18}, {"atoms": "Si2–O1", "group": "OH", "length_ang": 1.713, "bond_order": 0.67, "charge": -0.84, "hydrogen_bonds_accepted": 1, "angle_from_the_leaving_atom": 121}, {"atoms": "Si2–Ge3", "group": "GeH₃", "length_ang": 2.395, "bond_order": 0.94, "charge": 0.18, "angle_from_the_leaving_atom": 118}, {"atoms": "Si2–O5", "group": "O(O)", "length_ang": 2.162, "bond_order": 0.23, "charge": -0.45, "hydrogen_bonds_accepted": 1, "angle_from_the_leaving_atom": 82}, {"atoms": "Si2–H15", "group": "H", "length_ang": 1.523, "bond_order": 0.82, "charge": -0.23, "angle_from_the_leaving_atom": 96}], "other_changing_bonds": [{"atoms": "O5–H26", "length_ang": 1.291, "bond_order": 0.35}, {"atoms": "F10–H26", "length_ang": 1.079, "bond_order": 0.47}]}, {"point": "intermediate 1", "what": "an adduct", "molecules": "Ge₂SiC₂H₁₁O₄⁻ + HF + H₃O⁺ + 2 H₂O", "free_energy_at_25_C_kJ_per_mol": {"ωB97M-V": 68.7, "PBE0-D3(BJ)": 63.0, "r²SCAN-D4": 51.1, "LC-ωPBE-D3(BJ)": 72.1, "ωB97M-V in C-PCM": 70.9}, "energy_without_thermal_terms_by_ωB97M-V_kJ_per_mol": 8.2, "centre": "Si2", "centre's_charge": 0.86, "centre's_neighbours": [{"atoms": "Si2–Ge4", "group": "GeH₃, which leaves", "length_ang": 2.423, "bond_order": 0.87, "charge": 0.15}, {"atoms": "Si2–O1", "group": "OH", "length_ang": 1.729, "bond_order": 0.63, "charge": -0.83, "hydrogen_bonds_accepted": 1, "angle_from_the_leaving_atom": 125}, {"atoms": "Si2–Ge3", "group": "GeH₃", "length_ang": 2.402, "bond_order": 0.91, "charge": 0.15, "angle_from_the_leaving_atom": 117}, {"atoms": "Si2–O5", "group": "O(O)", "length_ang": 1.881, "bond_order": 0.4, "charge": -0.51, "hydrogen_bonds_accepted": 1, "angle_from_the_leaving_atom": 82}, {"atoms": "Si2–H15", "group": "H", "length_ang": 1.54, "bond_order": 0.78, "charge": -0.26, "angle_from_the_leaving_atom": 91}]}, {"point": "saddle 2", "what": "Between the two ends of its descents, Ge4–O5 forms, Si2–Ge4 breaks, O5–O6 breaks, H29 moves from O11 to O12 and H30 moves from O12 to O9.", "unstable_mode_per_cm": "414i", "that_mode_mostly_changes": ["O5–O6", "Ge4–O5"], "free_energy_at_25_C_kJ_per_mol": {"ωB97M-V": 81.4, "PBE0-D3(BJ)": 68.1, "r²SCAN-D4": 41.1, "LC-ωPBE-D3(BJ)": 95.1, "ωB97M-V in C-PCM": 82.4}, "energy_without_thermal_terms_by_ωB97M-V_kJ_per_mol": 24.8, "centre": "Si2", "centre's_charge": 0.92, "centre's_neighbours": [{"atoms": "Si2–Ge4", "group": "GeH₃, which leaves", "length_ang": 2.483, "bond_order": 0.75, "charge": 0.16}, {"atoms": "Si2–O1", "group": "OH", "length_ang": 1.728, "bond_order": 0.62, "charge": -0.84, "hydrogen_bonds_accepted": 1, "angle_from_the_leaving_atom": 132}, {"atoms": "Si2–Ge3", "group": "GeH₃", "length_ang": 2.396, "bond_order": 0.92, "charge": 0.14, "angle_from_the_leaving_atom": 113}, {"atoms": "Si2–O5", "group": "O(O)", "length_ang": 1.789, "bond_order": 0.49, "charge": -0.52, "hydrogen_bonds_accepted": 1, "angle_from_the_leaving_atom": 75}, {"atoms": "Si2–H15", "group": "H", "length_ang": 1.53, "bond_order": 0.78, "charge": -0.25, "angle_from_the_leaving_atom": 88}], "other_changing_bonds": [{"atoms": "Ge4–O5", "length_ang": 2.664, "bond_order": 0.13}, {"atoms": "O5–O6", "length_ang": 1.583, "bond_order": 0.8}, {"atoms": "O11–H29", "length_ang": 1.035, "bond_order": 0.63}, {"atoms": "O12–H29", "length_ang": 1.519, "bond_order": 0.2}]}, {"point": "the products' complex", "molecules": "Ge₂SiH₈O₂ + C₂H₄O₂ + F⁻ + H₃O⁺ + 2 H₂O", "free_energy_at_25_C_kJ_per_mol": {"ωB97M-V": -440.4, "PBE0-D3(BJ)": -425.5, "r²SCAN-D4": -430.6, "LC-ωPBE-D3(BJ)": -440.1, "ωB97M-V in C-PCM": -430.8}, "energy_without_thermal_terms_by_ωB97M-V_kJ_per_mol": -504.8, "centre": "Si2", "centre's_charge": 1.24, "centre's_neighbours": [{"atoms": "Si2–Ge4", "group": "GeH₃(O), which leaves", "length_ang": 3.169, "bond_order": 0, "charge": 0.81}, {"atoms": "Si2–O1", "group": "OH", "length_ang": 1.644, "bond_order": 0.79, "charge": -0.92, "hydrogen_bonds_accepted": 0}, {"atoms": "Si2–Ge3", "group": "GeH₃", "length_ang": 2.391, "bond_order": 0.92, "charge": 0.15}, {"atoms": "Si2–O5", "group": "O(Ge)", "length_ang": 1.656, "bond_order": 0.73, "charge": -0.95, "hydrogen_bonds_accepted": 1}, {"atoms": "Si2–H15", "group": "H", "length_ang": 1.484, "bond_order": 0.88, "charge": -0.18}]}], "barrier": {"at_25_C_kJ_per_mol": {"ωB97M-V": 81.4, "PBE0-D3(BJ)": 69.6, "r²SCAN-D4": 60.6, "LC-ωPBE-D3(BJ)": 95.1, "ωB97M-V in C-PCM": 82.4}, "range_over_the_methods_kJ_per_mol": 34.5, "that_range_as_percent_of_ωB97M-V's_barrier": 42, "by_ωB97M-V_it_runs": "from the separate reactants to saddle 2", "its_parts_by_ωB97M-V_kJ_per_mol": {"energy_in_a_vacuum": 7.0, "the_continuum": 17.8, "zero_point_energy": -0.4, "thermal_enthalpy": -1.6, "minus_T_times_entropy": 58.6}, "the_same_rise_by_the_structures'_B3LYP-D4_kJ_per_mol": 66.6}, "rates": [{"celsius": 25, "barrier_by_ωB97M-V_kJ_per_mol": 81.4, "log10_of_the_rate_per_second_with_1_mol_per_L_of_etchant_with_its_parts_together": {"ωB97M-V": -1.5, "PBE0-D3(BJ)": 0.6, "r²SCAN-D4": 2.2, "LC-ωPBE-D3(BJ)": -3.9, "ωB97M-V in C-PCM": -1.6}}, {"celsius": 80, "barrier_by_ωB97M-V_kJ_per_mol": 92.7, "log10_of_the_rate_per_second_with_1_mol_per_L_of_etchant_with_its_parts_together": {"ωB97M-V": -0.8, "PBE0-D3(BJ)": 0.9, "r²SCAN-D4": 2.2, "LC-ωPBE-D3(BJ)": -2.9, "ωB97M-V in C-PCM": -1.0}}], "another_path": {"mechanism": "oxidation in several steps", "points": ["the reactants' complex", {"point": "saddle 3", "what": "Between the two ends of its descents, Si2–O5 forms, H22 moves from O12 to F10, H26 moves from O11 to O1, H28 moves from O5 to O12, H30 moves from F10 to O13 and H32 moves from O13 to O11.", "unstable_mode_per_cm": "294i", "that_mode_mostly_changes": ["O11–H32", "O13–H32", "F10–H22", "O12–H22", "F10–H30"], "free_energy_at_25_C_kJ_per_mol": {"ωB97M-V": 68.4, "PBE0-D3(BJ)": 62.2, "r²SCAN-D4": 55.7, "LC-ωPBE-D3(BJ)": 62.2, "ωB97M-V in C-PCM": 80.3}, "energy_without_thermal_terms_by_ωB97M-V_kJ_per_mol": 17.9, "centre": "Si2", "centre's_charge": 0.77, "centre's_neighbours": [{"atoms": "Si2–Ge4", "group": "GeH₃, which leaves", "length_ang": 2.402, "bond_order": 0.94, "charge": 0.17}, {"atoms": "Si2–O1", "group": "OH", "length_ang": 1.799, "bond_order": 0.52, "charge": -0.89, "hydrogen_bonds_accepted": 1, "angle_from_the_leaving_atom": 92}, {"atoms": "Si2–Ge3", "group": "GeH₃", "length_ang": 2.401, "bond_order": 0.94, "charge": 0.18, "angle_from_the_leaving_atom": 117}, {"atoms": "Si2–O5", "group": "O(O)", "length_ang": 1.99, "bond_order": 0.36, "charge": -0.5, "hydrogen_bonds_accepted": 1, "angle_from_the_leaving_atom": 90}, {"atoms": "Si2–H15", "group": "H", "length_ang": 1.49, "bond_order": 0.88, "charge": -0.17, "angle_from_the_leaving_atom": 121}], "other_changing_bonds": [{"atoms": "O1–H26", "length_ang": 1.571, "bond_order": 0.17}, {"atoms": "O5–H28", "length_ang": 1.532, "bond_order": 0.19}, {"atoms": "F10–H22", "length_ang": 1.174, "bond_order": 0.38}, {"atoms": "F10–H30", "length_ang": 1.481, "bond_order": 0.17}, {"atoms": "O11–H26", "length_ang": 1.02, "bond_order": 0.67}, {"atoms": "O11–H32", "length_ang": 1.294, "bond_order": 0.35}, {"atoms": "O12–H22", "length_ang": 1.175, "bond_order": 0.45}, {"atoms": "O12–H28", "length_ang": 1.029, "bond_order": 0.65}, {"atoms": "O13–H30", "length_ang": 1.021, "bond_order": 0.66}, {"atoms": "O13–H32", "length_ang": 1.136, "bond_order": 0.49}]}, {"point": "intermediate 2", "what": "an adduct", "molecules": "Ge₂SiC₂H₁₂O₄ + HF + 3 H₂O", "free_energy_at_25_C_kJ_per_mol": {"ωB97M-V": 29.9, "PBE0-D3(BJ)": 37.2, "r²SCAN-D4": 34.7, "LC-ωPBE-D3(BJ)": 33.4, "ωB97M-V in C-PCM": 28.4}, "energy_without_thermal_terms_by_ωB97M-V_kJ_per_mol": -23.7, "centre": "Si2", "centre's_charge": 0.69, "centre's_neighbours": [{"atoms": "Si2–Ge4", "group": "GeH₃, which leaves", "length_ang": 2.39, "bond_order": 0.96, "charge": 0.21}, {"atoms": "Si2–O1", "group": "OH₂", "length_ang": 2.425, "bond_order": 0.17, "charge": -0.76, "hydrogen_bonds_accepted": 0, "angle_from_the_leaving_atom": 80}, {"atoms": "Si2–Ge3", "group": "GeH₃", "length_ang": 2.394, "bond_order": 0.96, "charge": 0.23, "angle_from_the_leaving_atom": 122}, {"atoms": "Si2–O5", "group": "O(O)", "length_ang": 1.768, "bond_order": 0.57, "charge": -0.53, "hydrogen_bonds_accepted": 0, "angle_from_the_leaving_atom": 104}, {"atoms": "Si2–H15", "group": "H", "length_ang": 1.481, "bond_order": 0.92, "charge": -0.14, "angle_from_the_leaving_atom": 114}]}, {"point": "saddle 4", "what": "Between the two ends of its descents, Ge4–O5 forms, Si2–Ge4 breaks, O5–O6 breaks, H28 moves from O1 to O11 and H29 moves from O11 to O6.", "unstable_mode_per_cm": "442i", "that_mode_mostly_changes": ["O5–O6", "Ge4–O5"], "free_energy_at_25_C_kJ_per_mol": {"ωB97M-V": 88.2, "PBE0-D3(BJ)": 74.6, "r²SCAN-D4": 46.9, "LC-ωPBE-D3(BJ)": 102.9, "ωB97M-V in C-PCM": 89.0}, "energy_without_thermal_terms_by_ωB97M-V_kJ_per_mol": 43.1, "centre": "Si2", "centre's_charge": 0.88, "centre's_neighbours": [{"atoms": "Si2–Ge4", "group": "GeH₃, which leaves", "length_ang": 2.483, "bond_order": 0.75, "charge": 0.19}, {"atoms": "Si2–O1", "group": "OH₂", "length_ang": 1.823, "bond_order": 0.49, "charge": -0.7, "hydrogen_bonds_accepted": 0, "angle_from_the_leaving_atom": 137}, {"atoms": "Si2–Ge3", "group": "GeH₃", "length_ang": 2.389, "bond_order": 0.94, "charge": 0.17, "angle_from_the_leaving_atom": 112}, {"atoms": "Si2–O5", "group": "O(O)", "length_ang": 1.75, "bond_order": 0.55, "charge": -0.54, "hydrogen_bonds_accepted": 1, "angle_from_the_leaving_atom": 76}, {"atoms": "Si2–H15", "group": "H", "length_ang": 1.515, "bond_order": 0.81, "charge": -0.22, "angle_from_the_leaving_atom": 90}], "other_changing_bonds": [{"atoms": "O1–H28", "length_ang": 1.07, "bond_order": 0.57}, {"atoms": "Ge4–O5", "length_ang": 2.665, "bond_order": 0.13}, {"atoms": "O5–O6", "length_ang": 1.605, "bond_order": 0.77}, {"atoms": "O11–H28", "length_ang": 1.414, "bond_order": 0.26}], "other_imaginary_modes_counted_as_real_per_cm": ["19i", "7i"]}, "the products' complex"], "barrier_at_25_C_kJ_per_mol": {"ωB97M-V": 88.2, "PBE0-D3(BJ)": 74.6, "r²SCAN-D4": 55.7, "LC-ωPBE-D3(BJ)": 102.9, "ωB97M-V in C-PCM": 89.0}}, "net_reaction": {"about": "That bond's reaction with the neutral reagent, between separate molecules in the continuum with no explicit water, each at 1 mol/L but for water, which is pure. The path's own products may differ from these, as by taking up water. Against eight measured equilibria, ωB97M-V's net reactions are 28 kJ/mol (109%) too favourable for the four in which HF replaces a borate's OH, and 6 (47%) off on average for the rest.", "smiles": "CC(=O)OO + O[SiH]([GeH3])[GeH3] >> CC(=O)O + O[SiH]([GeH3])[O][GeH3]", "free_energy_at_25_C_kJ_per_mol": {"ωB97M-V": -459.0, "PBE0-D3(BJ)": -434.3, "r²SCAN-D4": -438.4, "LC-ωPBE-D3(BJ)": -453.6, "CCSD(T)": -462.4, "ωB97M-V in C-PCM": -453.6}, "energy_without_thermal_terms_by_ωB97M-V_kJ_per_mol": -464.6}, "other_saddles_or_held_points": {"about": "These are the structures' own B3LYP-D4 energies, with no thermal terms, above the reactants' complex. None is on the paths above.", "list": [{"between": ["the reactants' complex", "the products' complex"], "is_a_saddle": true, "energy_kJ_per_mol": 80.6, "changing_bonds_ang": ["O–H 1.08", "Si–Ge 2.46", "Si–O 1.84", "Ge–O 2.73", "O–O 1.60", "F–H 1.32", "F–H 1.32", "O–H 1.08", "O–H 1.04", "O–H 1.49"]}]}, "starts_in_the_search": 7157, "series": ["Si(GeH₃)–GeH₃, with H or OH on the centre, in which what changes is the number of OH groups on the centre", "SiH(GeH₃)(OH)–GeH₃ with each etchant"], "structures_ang": {"the separate cluster": ["O -0.888 0.195 2.021", "Si 0.234 -0.151 0.826", "Ge 0.859 1.815 -0.393", "Ge -0.575 -1.838 -0.672", "H -1.759 0.521 1.744", "H 1.406 -0.667 1.578", "H 1.937 1.473 -1.443", "H 1.424 2.909 0.540", "H -0.359 2.405 -1.136", "H -1.830 -1.343 -1.421", "H -0.950 -3.135 0.079", "H 0.502 -2.183 -1.724"], "the reactants' complex": ["O 1.070 -1.403 -1.169", "Si 0.635 -2.608 -0.094", "Ge 1.703 -2.317 2.030", "Ge -1.745 -2.796 0.129", "O 1.506 1.179 -0.387", "O 1.432 1.490 1.002", "C 0.221 1.234 1.554", "C 0.218 1.616 3.001", "O -0.717 0.782 0.933", "F -1.727 3.045 -2.269", "O 0.833 3.392 -1.527", "O -1.907 0.790 -1.557", "O -0.627 -0.847 -3.247", "H 1.156 -0.479 -0.836", "H 1.130 -3.864 -0.719", "H 0.971 -1.283 2.905", "H 1.710 -3.660 2.792", "H 3.166 -1.854 1.856", "H -2.438 -2.757 -1.250", "H -2.089 -4.149 0.792", "H -2.350 -1.680 1.001", "H -1.394 0.720 -0.720", "H -0.405 0.903 3.555", "H 1.233 1.653 3.416", "H -0.238 2.617 3.080", "H -0.115 3.356 -1.797", "H 0.897 4.135 -0.906", "H 1.225 2.055 -0.839", "H -1.447 0.195 -2.216", "H -1.821 2.028 -1.960", "H 0.070 -1.119 -2.604", "H -0.155 -0.372 -3.948"], "saddle 1": ["O 1.726 0.769 1.039", "Si 1.391 1.649 -0.392", "Ge -0.676 2.853 -0.483", "Ge 2.470 1.088 -2.462", "O 0.252 -0.128 -0.863", "O -0.798 -0.325 0.104", "C -1.975 -0.720 -0.410", "C -2.084 -0.971 -1.875", "O -2.880 -0.851 0.405", "F 1.378 -2.212 -0.834", "O -1.958 -0.387 3.002", "O 0.557 -0.826 2.705", "O 0.838 -3.119 1.616", "H 2.368 1.231 1.601", "H 2.306 2.816 -0.045", "H -0.414 4.285 -1.011", "H -1.287 3.012 0.932", "H -1.766 2.226 -1.378", "H 3.907 0.574 -2.201", "H 1.767 0.048 -3.361", "H 2.610 2.391 -3.287", "H -2.362 -0.507 2.110", "H -1.368 -1.751 -2.172", "H -1.819 -0.058 -2.428", "H -3.108 -1.281 -2.110", "H 0.879 -1.257 -0.855", "H 0.952 -0.185 2.018", "H -2.147 0.533 3.248", "H -0.443 -0.616 2.817", "H 0.637 -1.771 2.299", "H 1.031 -2.882 0.676", "H 0.012 -3.627 1.592"], "intermediate 1": ["O 1.365 0.934 1.291", "Si 1.426 1.278 -0.403", "Ge -0.124 2.901 -1.259", "Ge 2.747 0.052 -2.022", "O 0.245 -0.165 -0.646", "O -0.976 -0.044 0.152", "C -2.089 -0.441 -0.478", "C -1.998 -0.937 -1.881", "O -3.119 -0.370 0.184", "F 0.328 -2.834 2.263", "O -0.016 -0.382 2.964", "O -2.519 0.129 2.860", "O 0.908 -2.646 -0.022", "H 1.957 1.506 1.803", "H 2.567 2.289 -0.187", "H 0.574 3.788 -2.324", "H -0.595 3.882 -0.153", "H -1.410 2.349 -1.923", "H 2.068 -1.029 -2.899", "H 3.379 1.081 -2.995", "H 3.941 -0.650 -1.321", "H 0.092 -1.353 2.736", "H -3.002 -1.196 -2.236", "H -1.340 -1.818 -1.919", "H -1.547 -0.166 -2.520", "H 0.611 -2.767 1.224", "H -2.805 0.015 1.922", "H 0.502 0.156 2.246", "H -1.021 -0.150 2.909", "H -2.716 1.052 3.082", "H 1.865 -2.760 -0.151", "H 0.703 -1.702 -0.297"], "saddle 2": ["O 1.341 0.918 1.398", "Si 1.310 1.441 -0.248", "Ge -0.273 3.183 -0.695", "Ge 2.361 0.531 -2.305", "O 0.295 0.038 -0.698", "O -0.954 -0.200 0.244", "C -2.060 -0.515 -0.410", "C -2.041 -0.621 -1.900", "O -3.059 -0.710 0.287", "F 0.793 -3.048 1.819", "O 0.212 -0.777 2.913", "O -2.325 -0.488 2.958", "O 1.126 -2.502 -0.468", "H 1.959 1.427 1.946", "H 2.563 2.298 -0.053", "H 0.239 4.117 -1.821", "H -0.498 4.098 0.537", "H -1.674 2.693 -1.135", "H 1.555 -0.245 -3.374", "H 2.965 1.774 -3.014", "H 3.563 -0.374 -1.919", "H 0.420 -1.680 2.533", "H -3.041 -0.891 -2.258", "H -1.306 -1.378 -2.210", "H -1.723 0.338 -2.334", "H 0.961 -2.817 0.794", "H -2.767 -1.172 3.486", "H 0.621 -0.079 2.267", "H -0.817 -0.669 2.926", "H -2.668 -0.595 2.036", "H 2.066 -2.546 -0.708", "H 0.859 -1.548 -0.591"], "the products' complex": ["O 0.325 -2.254 0.692", "Si 1.096 -1.125 1.603", "Ge 3.381 -0.870 0.949", "Ge -0.742 1.220 2.684", "O 0.374 0.362 1.493", "O -1.646 0.032 -1.756", "C -2.380 0.157 -0.773", "C -3.059 -0.992 -0.091", "O -2.612 1.331 -0.224", "F -1.028 3.083 -1.064", "O 1.804 0.509 -2.508", "O 0.334 -1.760 -1.960", "O 0.998 1.985 -0.513", "H 0.353 -2.155 -0.296", "H 0.964 -1.603 3.002", "H 4.005 0.383 1.601", "H 4.209 -2.093 1.400", "H 3.539 -0.739 -0.578", "H -0.918 2.612 2.079", "H -2.032 0.394 2.745", "H 0.015 1.228 4.019", "H -0.515 -1.253 -1.990", "H -4.105 -0.740 0.134", "H -2.548 -1.171 0.869", "H -3.001 -1.897 -0.707", "H 1.468 0.861 -3.346", "H 1.351 -0.361 -2.393", "H 0.783 1.356 0.237", "H 0.242 -2.489 -2.592", "H -2.015 2.056 -0.629", "H 0.055 2.512 -0.788", "H 1.305 1.420 -1.298"], "saddle 3": ["O -0.170 -2.722 0.115", "Si 0.302 -1.047 -0.340", "Ge 0.443 -1.500 -2.694", "Ge -1.776 -0.151 0.465", "O 0.989 0.795 -0.649", "O 0.111 1.541 -1.511", "C 0.763 2.336 -2.379", "C -0.208 3.018 -3.299", "O 1.972 2.457 -2.406", "F 1.397 0.653 3.293", "O -0.157 -3.101 2.677", "O 1.204 2.163 1.505", "O -0.419 -0.980 3.833", "H 0.393 -3.416 -0.262", "H 1.533 -1.019 0.501", "H 1.037 -2.910 -2.947", "H -0.963 -1.516 -3.345", "H 1.297 -0.500 -3.506", "H -2.469 -1.086 1.486", "H -1.632 1.228 1.150", "H -2.789 0.041 -0.690", "H 1.286 1.404 2.397", "H -0.133 2.534 -4.286", "H -1.241 2.941 -2.938", "H 0.084 4.072 -3.410", "H -0.190 -2.985 1.664", "H -0.895 -3.686 2.914", "H 1.111 1.633 0.628", "H 0.378 2.664 1.608", "H 0.315 -0.317 3.582", "H -1.269 -0.581 3.575", "H -0.304 -1.962 3.271"], "intermediate 2": ["O -0.869 -2.999 0.039", "Si 0.097 -1.059 -1.051", "Ge 2.025 -1.561 0.278", "Ge -1.877 -0.089 -0.117", "O 0.889 0.297 -1.862", "O -0.017 0.892 -2.824", "C -0.133 2.223 -2.659", "C -1.077 2.805 -3.665", "O 0.451 2.845 -1.792", "F 0.173 1.695 2.274", "O -0.543 -3.034 2.716", "O 1.755 2.054 0.485", "O -0.352 -0.529 3.803", "H -0.463 -3.814 -0.293", "H -0.162 -1.969 -2.190", "H 1.829 -1.090 1.729", "H 2.268 -3.084 0.292", "H 3.285 -0.875 -0.290", "H -2.041 -0.453 1.369", "H -1.868 1.449 -0.243", "H -3.120 -0.616 -0.868", "H 0.832 1.842 1.508", "H -1.973 3.149 -3.124", "H -0.599 3.680 -4.129", "H -1.367 2.075 -4.430", "H 0.290 -3.483 2.924", "H -0.747 -3.027 1.027", "H 1.302 2.218 -0.380", "H 2.263 2.860 0.668", "H 0.307 -0.499 4.513", "H -0.120 0.218 3.212", "H -0.438 -2.120 3.083"], "saddle 4": ["O 1.529 0.996 1.667", "Si 1.583 1.526 -0.076", "Ge 0.297 3.515 -0.384", "Ge 2.396 0.597 -2.230", "O 0.413 0.287 -0.476", "O -0.875 0.259 0.480", "C -1.973 -0.049 -0.185", "C -3.182 -0.032 0.715", "O -2.016 -0.320 -1.379", "F 0.531 -3.025 1.868", "O 0.275 -0.654 3.030", "O 0.848 -2.418 -0.393", "O -1.214 -2.967 -2.026", "H 2.224 1.345 2.249", "H 2.971 2.049 0.233", "H 1.054 4.516 -1.287", "H 0.025 4.239 0.955", "H -1.073 3.238 -1.043", "H 1.393 0.152 -3.317", "H 3.236 1.763 -2.819", "H 3.372 -0.579 -1.984", "H 0.353 -1.559 2.634", "H -3.675 -1.014 0.646", "H -3.879 0.730 0.335", "H -2.924 0.186 1.758", "H 0.662 -2.770 0.826", "H 0.101 -2.736 -0.974", "H 0.943 0.276 2.201", "H -0.673 -0.443 2.998", "H 0.775 -1.432 -0.424", "H -1.875 -3.594 -1.693", "H -1.621 -2.084 -1.907"]}, "run_times": ["search by a learned potential (OrbMol-v2) plus a model of solvation (32 atoms): 866 s on 32 vCPUs (AMD EPYC).", "convergence of saddles, with the descents to their ends, by B3LYP-D4 in C-PCM water, in PySCF, 5 runs (32 atoms): 1,169 to 1,674 s each on 16 vCPUs (AMD EPYC, Intel Xeon).", "relaxation of the lowest candidates by B3LYP-D4 in C-PCM water, in PySCF, 5 runs (32 atoms): 486 to 1,007 s each on 16 vCPUs (AMD EPYC, Intel Xeon).", "vibrations by B3LYP-D4 in C-PCM water, in PySCF, 8 runs (32 atoms): 948 to 1,629 s each on 32 vCPUs (AMD EPYC, Intel Xeon).", "def2-TZVPD single points in PySCF, in four functionals in SMD water, and in ωB97M-V also in C-PCM and a vacuum, 10 runs (32 atoms): 795 to 1,307 s each on 8 vCPUs (AMD EPYC, Intel Xeon).", "search by a learned potential (OrbMol-v2) plus a model of solvation, 3 runs (12 to 20 atoms): 19 to 1,059 s each on 16 vCPUs (AMD EPYC).", "relaxation of the lowest candidates by B3LYP-D4 in C-PCM water, in PySCF, 5 runs (8 to 20 atoms): 30 to 468 s each on 4 vCPUs (AMD EPYC).", "vibrations by B3LYP-D4 in C-PCM water, in PySCF, 3 runs (8 to 12 atoms): 50 to 295 s each on 4 vCPUs (AMD EPYC).", "vibrations by B3LYP-D4 in C-PCM water, in PySCF, 2 runs (13 to 20 atoms): 136 to 291 s each on 16 vCPUs (AMD EPYC).", "search by a learned potential (OrbMol-v2) plus a model of solvation, 2 runs (8 to 9 atoms): 22 to 279 s each on 4 vCPUs (AMD EPYC).", "def2-TZVPD single points in PySCF, in four functionals in SMD water, and in ωB97M-V also in C-PCM and a vacuum, 5 runs (8 to 20 atoms): 44 to 372 s each on 4 vCPUs (AMD EPYC, Intel Xeon)."]}